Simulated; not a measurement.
{"formula": "TiB2", "space_group": "P6/mmm", "property": "a first look at the mean thermal expansion and, from orthorhombic up, each axis's", "method": {"name": "quasi-harmonic phonons in a learned potential, starting from the crystal as relaxed in r²SCAN", "program": "the learned potential PET-OMAD", "settings": {"potential": "PET-OMAD"}, "run_in": "PET-OMAD", "by_quantity": ["bulk modulus: PET-OMAD, Reuss's bound at 300 K, on a structure that the potential relaxed and DFT didn't", "Grüneisen parameter: PET-OMAD, quasi-harmonic to first order, on a structure that the potential relaxed and DFT didn't, at 300 K", "heat capacity: PET-OMAD, quasi-harmonic to first order, at constant pressure, on a structure that the potential relaxed and DFT didn't, at 300 K", "linear thermal expansion: PET-OMAD, quasi-harmonic to first order, on a structure that the potential relaxed and DFT didn't, at 300 K; a mean over directions", "mean linear thermal expansion: PET-OMAD, quasi-harmonic to first order, on a structure that the potential relaxed and DFT didn't; a mean over directions"], "in_general": "The potential, not DFT, relaxes the crystal, whose phonons are calculated with it pulled and pushed. Grüneisen's relation gives the expansion, at the volume of 0 K. A potential's phonons can change erratically with strain. Which axis expands most is often wrong. The potential gives the forces and stresses. Our own scripts relax the crystal and take its compliance and force constants by finite differences, phonopy interpolates those, and the scripts sum over the modes.", "caveats": ["In our test PET-OMAD ranked the axes rightly for only 11 of 22 crystals. It leaves out electrons, spins, defects, melting and other changes of phase, and any anharmonicity beyond the modes' shift with strain.", "This first-order formula was chosen here over the full quasi-harmonic one because it matched measured expansions better, and this crystal may have been among those compared."]}, "caution": "Some of these results are doubtful; see the notes after them.", "values": {"mean_linear_thermal_expansion_at_300_K_by_a_learned_potential_in_10⁻⁶/K": 6.0, "mean_linear_thermal_expansion_from_300_to_1000_K_by_a_learned_potential_in_10⁻⁶/K": 8.3, "mean_Grüneisen_parameter_at_300_K_by_a_learned_potential": 1.43, "thermal_pressure_coefficient_at_300_K_by_a_learned_potential_in_MPa/K": 4.18, "Reuss_bulk_modulus_at_300_K_by_a_learned_potential_in_GPa": "231.9 (and 239.1 at 0 K without vibrations)", "heat_capacity_at_constant_pressure_at_300_K_by_a_learned_potential_in_J/(K·mol_of_atoms)": 15.0, "thermal_expansion_along_a_at_300_K_by_a_learned_potential_in_10⁻⁶/K": 3.1, "thermal_expansion_along_b_at_300_K_by_a_learned_potential_in_10⁻⁶/K": 3.1, "thermal_expansion_along_c_at_300_K_by_a_learned_potential_in_10⁻⁶/K": 11.8}, "structure": {"cell": {"a": 3.025, "c": 3.222}, "sites": [["Ti", "1a", 0, 0, 0], ["B", "2d", "1/3", "2/3", 0.5]], "relaxed_in": "r²SCAN", "starting_structure": "a measured one from the Crystallography Open Database"}, "notes_on_the_results": {"notes": ["Thermal expansion, quasi-harmonic to first order, in the learned potential PET-OMAD, which learned PBEsol. The potential itself relaxed the crystal, to 8.37 Å³ per atom, and every value here is for that structure, which DFT didn't relax. The phonons are on a dense mesh, with the crystal pulled and pushed a little. The axes are those of its cell in P6/mmm, with a = 3.02 and c = 3.18 Å. The values along them are very unsure: the length of our pulls alone can part two equivalent directions by 10 × 10⁻⁶/K, as it did when hcp Zr was treated as orthorhombic. In our test PET-OMAD ranked the axes rightly for only 11 of 22 crystals. It leaves out electrons, spins, defects, melting and other changes of phase, and any anharmonicity beyond the modes' shift with strain.", "At 300 K the mean linear coefficient is 6.0 × 10⁻⁶/K: 3.1 across c and 11.8 along c. The mean coefficient is 1.1 at 100 K, 3.9 at 200 K, 7.2 at 400 K, 8.0 at 500 K, 8.8 at 700 K, 9.2 at 1000 K and 9.4 at 1300 K, and averages 8.3 from 300 to 1000 K. The modes and the stiffness are kept as at 0 K, so a real crystal's coefficient usually rises further when hot.", "At 300 K the coefficient is the mean Grüneisen parameter, 1.43, times the heat capacity, 2.93 J/(K cm³), over three times the bulk modulus, 233.0 GPa by Reuss's bound, all at the volume that zero-point motion gives at 0 K. The first two multiply to the thermal pressure coefficient, by which the pressure rises at fixed volume: 4.18 MPa/K.", "The lowest third of the modes, at 293 cm⁻¹ on average and with 93% of their kinetic energy on Ti, have a Grüneisen parameter of 1.58, and add 3.1 × 10⁻⁶/K to the mean coefficient. For the middle third (530 cm⁻¹, 94% on B) those are 1.32 and 1.8, and for the highest (789 cm⁻¹, 99% on B) 1.24 and 1.0.", "If the cell were held, the thermal pressure would grow by 3.13 across c and 5.66 along c, in MPa/K. The compliances that turn that into strain, at the volume of 0 K, are S₁₁ + S₁₂ = 1.59, S₁₃ = −0.34 and S₃₃ = 2.46 per TPa.", "Zero-point motion changes the static crystal's volume by +1.10%, and warming to 300 K by a further +0.24%. That takes the bulk modulus from the static crystal's 239.1 GPa to 231.9. The heat capacity at 300 K is 14.9 J/(K·mol of atoms) at constant volume, and 15.0 at constant pressure."], "on_the_method": {"caveats": ["The phonons are on a dense mesh, with the crystal pulled and pushed a little. The axes are those of its cell in P6/mmm, with a = 3.02 and c = 3.18 Å. The values along them are very unsure: the length of our pulls alone can part two equivalent directions by 10 × 10⁻⁶/K, as it did when hcp Zr was treated as orthorhombic."]}}, "run_times": {"this_calculation": ["The learned potential PET-OMAD, relaxation (3 atoms): 10 s on 4 vCPUs (Intel Xeon).", "The learned potential PET-OMAD, relaxation, and quasi-harmonic phonons in supercells (3-atom unit cell): 42 s on 4 vCPUs (Intel Xeon).", "Together these used 3.5 vCPU-minutes."]}}